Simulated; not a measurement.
{"formula": "Ge2SeS", "space_group": "P2_1/m", "property": "surface energy and band edges", "of": {"face": "(1 0 3)", "termination": "Se, with S at 0.30 Å beneath it as cut"}, "method": {"name": "r²SCAN+rVV10 on a slab, with HSE06 for the band edges that are marked so", "program": "dft", "known_error": "In our tests on ten faces, ionisation energies were on average 0.4 eV off in HSE06 and 0.8 in r²SCAN, and up to 1.1 and 1.7 too low (MgO), and seven faces' affinities 0.3 and 0.4 eV off on average, and up to 0.9 and 1.2; the surface energy is untested."}, "notes": ["The band edges are the crystal's own, and leave out the face's states in the gap.", "Layers, chains or molecules can stay where the learned potential left them, with forces under the limit, so the outer atoms' moves are unsure.", "The cut isn't flat, but goes round some atoms.", "The cut breaks 3.1 Ge–S (2.43 Å) bonds per nm², for the two new faces together.", "The slab is bare and stoichiometric. A learned potential (PET-OMat) chose its cut and starting positions, from which r²SCAN+rVV10 relaxed it, with its middle held. A reconstruction may have been missed.", "The remaining notes are on the crystal's structure and ground state.", "The gap in r²SCAN+rVV10 is typically 20 to 30% too narrow, by our tests."], "caution": "Some of these results are doubtful; see the notes after them.", "values": {"surface_energy_J_per_m2": 0.36, "ionisation_energy_eV": 5.47, "electron_affinity_eV": 4.27, "ionisation_energy_hse06_eV": 5.62, "electron_affinity_hse06_eV": 4.08, "gap_at_face_eV": 1.01, "filled_surface_states_above_valence_top_eV": 0.19, "tensile_surface_stress_averaged_over_directions_N_per_m": 0.1, "outer_atoms_move_out_from_slab_middle_A": {"Se": 0.07}}, "measured": ["Measured on Ge2SeS (alloy, Pnma): ionisation energy 5.6 eV (XPS)."], "structure": {"cell": {"a": 4.499, "b": 3.708, "c": 10.725, "beta": 90.54}, "sites": [["Ge", "2e", 0.1103, 0.25, 0.3669], ["Ge", "2e", 0.3631, 0.25, 0.8847], ["Se", "2e", 0.5082, 0.25, 0.6536], ["S", "2e", 0.9856, 0.25, 0.1462]], "relaxed_in": "r²SCAN+rVV10", "starting_structure": "an ordered model of a disordered alloy, made by putting other elements into a structure from the Materials Project or the Crystallography Open Database and relaxing it with the learned potential PET-OMat", "slab": {"atoms": 48, "thickness_A": 16.7, "surface_cell": {"a": 3.71, "b": 17.32, "gamma": 90.0}}}, "ground_state": {"method": "r²SCAN+rVV10", "program": "dft", "energy_above_hull_meV_per_atom": 30, "magnetic_order": "none"}, "notes_on_the_results": {"notes": ["Relaxing forms new Ge–S bonds of 2.43 Å in place of severed ones.", "The surface stress isn't converged with thickness: a thinner slab gives 0.3 N/m."]}, "run_times": {"this_property": ["The learned potential PET-OMat, first guess at the structure, which DFT may not use (8 atoms): 8 s on 4 vCPUs (Intel Xeon).", "The learned potential PET-OMat, screening and relaxations of candidate slabs, 3 runs (at most 128 atoms): from 49 s (1 face) to 2.1 min (13 faces) on 16 vCPUs, summing to 4.0 min.", "r²SCAN+rVV10 relaxation in a fixed cell, 2 runs (8 atoms, 20 k-points, cell with vacuum): 13 s (5 steps) and 13 s (4 steps) on 4 vCPUs (AMD EPYC).", "r²SCAN+rVV10 relaxation in a fixed cell, 6 runs (cell with vacuum): from 6 s (16 atoms, 20 k-points, 2 steps) to 36 s (40 atoms, 10 k-points, 8 steps) on 16 vCPUs (AMD EPYC), summing to 2.1 min.", "r²SCAN+rVV10 single point, 11 runs: from 6 s (8 atoms, 12 k-points, cell with vacuum) to 28 s (24 atoms, 8 k-points, cell with vacuum) on 4 vCPUs, summing to 2.5 min.", "r²SCAN+rVV10 single point, 4 runs (12 k-points, cell with vacuum): from 12 s (24 atoms) to 33 s (48 atoms) on 16 vCPUs (AMD EPYC), summing to 80 s.", "r²SCAN+rVV10 single point with band energies, 4 runs (cell with vacuum): from 12 s (16 atoms, 30 k-points, bands at 39 k-points) to 56 s (48 atoms, 12 k-points, bands at 21 k-points) on 16 vCPUs (AMD EPYC), summing to 2.0 min.", "r²SCAN+rVV10 single point with band energies, 2 runs (8 atoms, bands at 1 k-point): 7 s (36 k-points) and 10 s (96 k-points) on 4 vCPUs (AMD EPYC).", "HSE06 single point with band energies (8 atoms, 96 k-points, bands at 4 k-points): 28 s on 16 vCPUs (AMD EPYC).", "HSE06 single point, 4 runs (cell with vacuum): from 22 s (8 atoms, 12 k-points) to 7.7 min (32 atoms, 4 k-points) on 16 vCPUs (AMD EPYC), summing to 13 min.", "Together these used 6.3 vCPU-hours.", "These runs were for 4 cuts of its faces together."]}}